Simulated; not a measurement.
{"formula": "SrAu2Si2", "space_group": "I4/mmm", "property": "dilute substitutional solute", "of": {"solute": "As"}, "method": {"name": "r²SCAN supercell, relaxed in a fixed cell and corrected for its strain", "program": "dft", "known_error": "In pure non-magnetic metals, plain r²SCAN missed 22 measured heats of solution by 0.13 eV on average and up to 0.5, 32 changes of volume by 0.6 Å³ and up to 3.8, with transition metals' the worst, and 18 bindings with a vacancy by 0.07 eV and up to 0.2, and all three heats at saturation were 0.3 to 0.7 eV too high; no compound was checked."}, "notes": ["One atom of As took the place of one of Si or Au or Sr in a supercell of 50 atoms that repeats every 9.9 Å, and the atoms were relaxed in the fixed cell. Each of three unlike sites was calculated.", "The values leave out spin–orbit coupling."], "caution": "Some of these results are doubtful; see the notes after them.", "values": {"replaces": "Si", "heat_of_solution_from_its_element_eV": -0.43, "chemical_potential_of_the_replaced_atom_for_that_heat_from_its_element_eV": 0.0, "heat_of_solution_at_saturation_eV": 0.49, "change_of_volume_Å3_per_solute_atom": 8.1}, "structure": {"cell": {"a": 4.429, "c": 10.126}, "sites": [["Sr", "2a", 0, 0, 0], ["Au", "4d", 0, 0.5, 0.25], ["Si", "4e", 0, 0, 0.3829]], "relaxed_in": "r²SCAN", "starting_structure": "a calculated one from the Materials Project"}, "ground_state": {"method": "r²SCAN", "program": "dft", "energy_above_hull_meV_per_atom": 7, "magnetic_order": "none"}, "notes_on_the_results": {"notes": ["Its heat of solution on Si is −0.43 eV, counted from black As (space group Cmce, not its usual form), so dissolving it gives off heat. That is for the growth of the host that favours the solute most, with a chemical potential, counted from the element at 0 K, of 0.00 eV for Si, in equilibrium with elemental Si. The heat would be 0.86 eV on Au and 2.30 eV on Sr, in the growth that favours each. At saturation the heat on Si is 0.49 eV, with chemical potentials, counted from the elements at 0 K, of −0.92 eV for As and 0.00 eV for Si, in equilibrium with elemental Si, solid SrAu₃Si (structure by analogy), solid Sr₂AuSi₃ from OQMD and solid SrAuAs from the Materials Project. That heat depends on how stable solid SrAu₃Si and solid Sr₂AuSi₃ really are, for which only a predicted structure was used. The higher the heat at saturation, the less dissolves.", "With the As on Si, relaxing moves the nearest atoms: 1 Si by 0.12 Å outwards; 4 Au by 0.26 Å outwards. The As ends 0.11 Å off the site, and as nearest neighbours has 1 Si at 2.38 Å and 4 Au at 2.91 Å. By the cell's stress and the host's bulk modulus, each atom of As would swell the crystal by 8.1 Å³, or 41% of a mean atom's volume. For the fixed cell's strain, 0.01 eV has been taken off its energy there. This state has no moments, and no run started with one on the solute.", "On Au the As would change the volume by +3.8 Å³, and has 4 Si at 2.67 Å and 4 Au at 3.12 to 3.14 Å. On Sr it would change the volume by −0.2 Å³, ends 1.17 Å off the site, and has 2 Si at 2.45 to 2.52 Å and 2 Au at 2.85 to 2.91 Å.", "No site between the atoms was calculated. Each cell was relaxed again after the As had been pushed 0.3 Å off its place, so that no symmetry could hold it. That lowered the cell's energy by 1.11 eV for the lone As on Sr, and the results above are for that form. A lower form may still have been missed. Zero-point motion and the entropy of vibrations are left out.", "The remaining notes are on the crystal's structure and ground state.", "Learned potentials relaxed some other structures of this formula and put them higher, and DFT didn't calculate them, so one may still be lower."]}, "run_times": {"this_property": ["Choice of a supercell: 3 s on 16 vCPUs (AMD EPYC).", "r²SCAN single point, 7 runs: from 23 s (5 atoms, 1,500 k-points) to 3.4 min (50 atoms, 150 k-points) on 16 vCPUs (AMD EPYC), summing to 13 min.", "r²SCAN relaxation in a fixed cell, 10 runs (50 atoms, 18 k-points): from 29 s (5 steps) to 68 s (10 steps) on 16 vCPUs (AMD EPYC), summing to 7.5 min.", "Together these used 5.4 vCPU-hours.", "Its runs, timed or not, include those on the perfect crystal, but not any shared ones behind its elements' energies and its competing phases."]}}